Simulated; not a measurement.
{"formula": "Sr3Pb3SnS8", "space_group": "R-3m", "property": "relaxed structure and formation energy", "method": {"name": "r²SCAN+rVV10", "program": "dft"}, "notes": ["A learned potential took the relaxation's first steps, and DFT finished it. No distortion of lower symmetry was looked for, except any that an order of spins or orbitals brings, so the crystal may be unstable against one.", "The values with spin–orbit coupling rest on a further run, with no atom moved. All the others leave it out. In our tests on four compounds of Pb, formation energies lay 0.12 eV per atom below measured enthalpies on average without the coupling, and 0.03 below with it.", "The hull is built from a list of measured and predicted phases of these elements, in the same method. Most of those were relaxed by a learned potential and then loosely by DFT, which in a few left the potential's cell as it was.", "Without spin–orbit coupling, which lowers free atoms of Tl, Pb, Bi and Po, the cohesive energy is too high.", "A label such as S1 counts that element's sites, in the structure's order.", "Our list of phases has no other structure of this formula, so none was compared."], "caution": "Some of these results are doubtful; see the notes after them.", "values": {"formation_energy_eV_per_atom": -1.332, "energy_above_hull_meV_per_atom": 52, "cohesive_energy_eV_per_atom": 4.21, "band_gap_eV": 0.85, "gap_is_direct": false, "least_direct_gap_eV": 1.3, "density_g_per_cm3": 5.01, "volume_Å3_per_atom": 27.85, "magnetic_order": "none", "formation_energy_with_spin_orbit_eV_per_atom": -1.279, "band_gap_with_spin_orbit_eV": 0.83, "least_direct_gap_with_spin_orbit_eV": 1.25, "dimensions_of_bonding": 3, "is_polar": false, "nearest_neighbours_Å": {"Sn–S": 2.61, "Sr–S": 2.95, "Pb–S": 2.98}, "neighbours": {"Sr": "6 S (2 at 2.95 and 4 at 2.99 Å) [SrS₆ octahedron, angles 76 to 104°]", "Pb": "6 S (2 at 2.98 and 4 at 2.99 Å) [PbS₆ octahedron, angles 76 to 104°]", "Sn": "6 S at 2.61 Å [SnS₆ octahedron]", "S1": "3 Sr at 2.95 Å and 3 Pb at 2.98 Å", "S2": "1 Sn at 2.61 Å, 2 Pb at 2.99 Å and 2 Sr at 2.99 Å"}, "lowest_mixture_of_other_formulas": [{"formula": "SrPbS2", "space_group": "P4/mmm", "share_of_atoms": 0.533, "formation_energy_eV_per_atom": -1.591, "structure_is_from": "OQMD"}, {"formula": "SrSnS3", "space_group": "Pnma", "share_of_atoms": 0.333, "formation_energy_eV_per_atom": -1.339, "structure_is_from": "the Materials Project"}, {"formula": "PbS", "space_group": "Fm-3m", "share_of_atoms": 0.133, "formation_energy_eV_per_atom": -0.671, "structure_is_from": "the Materials Project"}], "energy_above_that_mixture_meV_per_atom": 52}, "structure": {"cell": {"a": 8.403, "c": 20.496}, "sites": [["Sr", "9d", 0.5, 0, 0.5], ["Pb", "9e", 0.5, 0, 0], ["Sn", "3b", 0, 0, 0.5], ["S", "6c", 0, 0, 0.2488], ["S", "18h", 0.1465, 0.8535, 0.5733]], "relaxed_in": "r²SCAN+rVV10", "before_relaxation": {"source": "a calculated one from the Alexandria database", "space_group": "R-3m", "cell": {"a": 8.482, "c": 20.701}, "sites": [["Sr", "9d", 0.5, 0, 0.5], ["Pb", "9e", 0.5, 0, 0], ["Sn", "3b", 0, 0, 0.5], ["S", "6c", 0, 0, 0.2484], ["S", "18h", 0.1464, 0.8536, 0.5731]]}}, "notes_on_the_results": {"notes": ["Through its 6 S, Sr shares edges with 4 Sr, 4 Pb and 2 Sn, and corners with 6 Pb. Through its 6 S, Pb shares edges with 4 Sr, 4 Pb and 2 Sn, and corners with 6 Sr. Through its 6 S, Sn shares edges with 6 Sr and 6 Pb.", "The formation energy is relative to fcc Sr (ferromagnetic in r²SCAN+rVV10, unlike the real metal; the moments lower that metal by about 8 meV per Sr atom), fcc Pb, grey Sn and orthorhombic S₈.", "No moments survive from a start with parallel spins.", "The band gap is indirect, from the zone-boundary point k = (0, 0, 1.5) to Γ. The least direct gap lies at the zone-boundary point k = (0, 0, 1.5). Here k is in the reciprocal axes of the conventional cell.", "Spin–orbit coupling narrows the gap in r²SCAN+rVV10 little, if at all. In our tests on such compounds of Pb, Bi or Po, that gap was typically 20 to 30% narrower than HSE06's, which may itself be too wide."], "on_the_method": {"known_error": "On compounds with a large volume per atom in our tests, it missed measured formation enthalpies by 0.06 eV per atom and volumes by 1.7% on average. Its competing phases and elements may have used any of our builds. Put on one zero, their energies agreed within 0.13 meV per atom in nine of ten, but about one magnetic run in fifty ended in another state."}}, "run_times": {"relaxation_and_ground_state": ["The learned potential PET-MAD, first guess at the structure, which DFT may not use (15 atoms): 13 s on 4 vCPUs (Intel Xeon).", "r²SCAN+rVV10 single point, 2 runs (15 atoms, 3×3×3 k-mesh): 14 s and 22 s (spin-polarised) on 4 vCPUs (Intel Xeon).", "r²SCAN+rVV10 relaxation, 2 runs (15 atoms): 9 s (3×3×3 k-mesh, 6 steps) and 12 s (98 k-points, 2 steps) on 16 vCPUs (Intel Xeon).", "r²SCAN+rVV10 single point with band energies, 2 runs (15 atoms, 4×4×4 k-mesh): 11 s (bands at 14 k-points) and 14 s (bands at 60 k-points) on 16 vCPUs (Intel Xeon).", "r²SCAN+rVV10+SOC single point with band energies (15 atoms, 3×3×3 k-mesh, bands at 10 k-points): 18 s on 16 vCPUs (Intel Xeon).", "Together these used 20 vCPU-minutes."]}}